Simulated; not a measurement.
{"step": "Cu(dmap)2* → Cu(dmap)* + dmap*", "covered_by": "CH3*, 10 in the cell, or 5.5 a nm²", "abbreviations": {"dmap": "1-dimethylamino-2-propoxide, C5H12NO"}, "face": "θ-CuAl₂(001)", "about": "Part of a network of reactions for the thermal atomic layer deposition of CuAl2 on itself. The slab was cut from the crystal at rev-vdW-DF2's lattice (a = 6.044, c = 4.870 Å), and is 7.1 Å thick, with its lowest 55% of atoms held and Al outermost. In rev-vdW-DF2 it had the lowest surface energy of 29 endings of 9 low-index faces that aren't polar, each in its smallest cell, at chemical potentials midway between those of the film's equilibria with its two neighbouring solids. In rev-vdW-DF2's tests of this slab with Cl, CO and an adatom, a finer k-mesh than the energies' moved an energy of adsorption by up to 0.07 eV (5.8%), a wider cell (where the site was the same) by 0.02 eV (1.8%), and more held layers by 0.10 eV (8.0%), where the percentages are of those energies' mean size. The film is taken to be this form of the crystal, though it may grow in another, or be amorphous.", "method": "Plane-wave PAW DFT in our DFT code. rev-vdW-DF2 made the structures and vibrations, from starts that learned potentials proposed, and r²SCAN+rVV10, optB88-vdW and RPBE are single points on those structures. optB88-vdW is close kin to rev-vdW-DF2, so their agreement shows little. RPBE has no dispersion, so it binds large fragments too weakly, to the slab and to each other. A star marks what is adsorbed. Energies are electronic, with no zero-point energy unless they say so. PET-MAD ran with D3 dispersion. The slab is Al80Cu30, with its lowest 60 atoms held, in a cell of 1.83 nm² by 27.5 Å, with a dipole correction. Its k-mesh is 2×2 shifted for structures and 3×3 for energies, which are extrapolated from a Gaussian smearing of 0.2 eV. Each energy had a search for lower electronic states. rev-vdW-DF2's also tested for a magnet, and the other methods have spin only where it found one. In a bond or a structure the slab's atoms are marked (s) and the layer's (l), and z is from the slab's highest atom under the layer alone. Atoms count as bonded within 1.22 times the sum of their covalent radii plus 0.1 Å, and hollows of different stacking aren't told apart. Wavenumbers are with the slab held still, so by the reduced mass the stretch of a bond to one of its atoms is too low, by up to about half where that atom is much the lighter. The layer is held still too, so the stretch of a heavy atom's bond to one of its light atoms can be several times too low. The layer's copies are spectators, and whatever the equation names is added to them. Every structure has that same count, which stay whole on the slab but are arranged anew, and its energy is taken against the layer alone, as its own search arranged it, which needn't be the lowest way. What is added can squeeze the spectators into the rest of a small cell, which can cost more than on a wide face at this coverage. Only a metal atom that is added, bare or in a complex, may bond to spectators, and not if one of its ligands is their like. Any other bond to one counts as another species, and so as another step. Whether such a layer would form, or last at a process's temperature, isn't tested here. Each reactant and product is at its lowest found, in a cell of its own with the whole layer. But Cu(dmap)2* was sought by landing the free molecule, so a lower form may lie behind a barrier. A path may pass through such a form, and the values still count from the given one.", "the_layer_alone_in_rev-vdW-DF2": {"copies_by_their_bonds": {"C to 1 Al": 10}, "it_rebuilds_the_face": "It moves atoms of the slab by up to about 0.9 Å."}, "search": "The learned potential PET-MAD began 32 scans, tried tops in 64 further arrangements of the spectators, and refined the lowest. A further search put DFT's top on the clean face among the spectators. DFT tried only the lowest few paths, and a lower one may exist. Moves between sites, of the spectators too, are taken to be faster than the step.", "known_errors": ["Against 15 barriers of small molecules on Ru, Rh, Ir and NiAl, derived from measurements (three are those of functionals that match molecular beams, one of them RPBE), the mean absolute error was 0.41 eV (46% of the mean size) in rev-vdW-DF2, 0.50 (55%) in r²SCAN+rVV10, 0.35 (39%) in optB88-vdW and 0.16 (18%) in RPBE. On average rev-vdW-DF2 put the 7 from the gas 0.56 eV (77%) too low, the 5 splittings on the surface 0.29 eV (31%) too low and the 3 recombinations 0.28 eV (22%) too high. In rev-vdW-DF2, 29 differences between them of over 0.2 eV (0.87 on average) were 58% off, and 86% had the right sign. So rev-vdW-DF2 missed our pass mark (0.2 eV and 25%, with differences under 50% off and 85% right in sign). RPBE met it. Trends between faces are barely tested. No measured case had a halogen, a precursor or a large ligand, or was on Mo or a silicide.", "In all 26 whole reactions that were checked against tabulated enthalpies (of metal halides, carbonyls and RuO₄), all four methods put the way from the gaseous precursor to the film too far uphill, by a mean 1.6 to 1.9 eV a molecule (47% to 57% of the mean size). Their spread doesn't show this error, and how it's shared among the steps is unknown.", "That check is of clean faces. Among spectators only two values were checked, water's binding among O on Ru and CO's barrier to burning among O on Rh (with 0.44 of a layer, against the measured 0.5), and the mean absolute error was 0.18 eV (20% of the mean size) in rev-vdW-DF2, 0.33 (37%) in r²SCAN+rVV10, 0.18 (21%) in optB88-vdW and 0.27 (30%) in RPBE. These are too few for a pass.", "A lower arrangement may exist. A fragment that is no step's reactant has seldom had such a start.", "Of 161 random states and tops on covered faces, a search twice as long from another seed found one lower by over 0.1 eV for 29 (18%), by 1.12 eV at most, and only a higher one for 25. It found one for 1 of the 2 that had none.", "In 14 random cases with no spin in the narrower cells, VASP's r²SCAN+rVV10 gave the saddles' heights over their two ends within 0.008 eV of this program's on average (1.0% of their mean size), and 0.04 eV at worst."], "outcome": "The top is a saddle that was converged on DFT's forces, with a negative curvature along its mode. DFT relaxations from its two sides gave the structures before and after it. Those could stop at 0.05 eV/Å, so either may be a shelf and no true minimum.", "top_above_the_reactants_eV": {"covered": {"rev-vdW-DF2": 0.18, "r²SCAN+rVV10": 0.24, "optB88-vdW": 0.17, "RPBE": 0.16, "range": "0.08 eV, 43% of their mean size (0.07 eV without RPBE)"}, "clean": {"rev-vdW-DF2": 0.18, "r²SCAN+rVV10": 0.24, "optB88-vdW": 0.15, "RPBE": 0.06}}, "top_above_the_free_molecule_eV": {"covered": {"rev-vdW-DF2": -3.45, "r²SCAN+rVV10": -3.56, "optB88-vdW": -3.79, "RPBE": -0.37, "range": "3.42 eV, 122% of their mean size (0.34 eV without RPBE)", "signs": "agree"}, "clean": {"rev-vdW-DF2": -4.66, "r²SCAN+rVV10": -4.82, "optB88-vdW": -4.87, "RPBE": -2.59}}, "rise_of_the_top_from_the_clean_face_eV": {"rev-vdW-DF2": 1.21, "r²SCAN+rVV10": 1.26, "optB88-vdW": 1.08, "RPBE": 2.22, "range": "1.14 eV, 79% of their mean size (0.18 eV without RPBE)", "signs": "agree"}, "entrance": "PET-MAD pressed the molecule through the layer onto the slab and lifted it off in several ways, and DFT relaxed only the highest point of the lowest one or two, with the height of its centre held and springs that keep its bonds from stretching far, which can raise it. A point whose layer then moved by over 0.8 Å is passed over, so the easiest way in may be lower. It lay 4.8 Å from the slab, and at -0.22 eV against the free molecule in rev-vdW-DF2. So no clear barrier over the gas was seen, but the potential may hide one further in. The layer moved by up to 0.3 Å in that relaxation, so a point further in may lie higher.", "rates": {"about": "By transition-state theory, at kT/h over the highest in free energy of the top and the two sides, with no tunnelling, diffusion or count of equivalent paths. Where two fragments meet, a constant is per site, and is to be multiplied by both coverages. The adsorbate's atoms vibrate harmonically on a rigid slab, with imaginary modes and those under 50 cm⁻¹ raised to that, which understates the entropy of what is loosely bound. They leave out the layer's own vibrations and the entropy of its arrangements. The products apart have no energy here, so no rise to them is counted.", "°C": [200, 300, 400], "forward": {"rev-vdW-DF2_zero_point_change_to_the_top_eV": -0.01, "rev-vdW-DF2_prefactor_over_the_top_at_300_°C_per_s": "2.7e+12", "log10_rate_constant_per_s": {"rev-vdW-DF2": [10.6, 11.0, 11.2], "r²SCAN+rVV10": [10.0, 10.4, 10.7], "optB88-vdW": [10.7, 11.0, 11.2], "RPBE": [10.9, 11.1, 11.3], "range": [0.9, 0.7, 0.6], "range_without_RPBE": [0.7, 0.6, 0.5]}}, "from_the_gas": {"about": "Of an ideal gas that is trapped at every collision, and then either leaves or takes this step, on 15 sites a nm². It assumes a free way to where the path begins, which may be a ready hole in the layer, so the real chance may be orders of magnitude lower.", "collisions_per_site_and_s_at_10_Pa": [4900.0, 4500.0, 4100.0], "log10_chance_per_collision_if_the_way_in_is_free": {"rev-vdW-DF2": [0.0, 0.0, 0.0], "r²SCAN+rVV10": [0.0, 0.0, 0.0], "optB88-vdW": [0.0, 0.0, 0.0], "RPBE": [-3.8, -4.3, -4.6], "range": [3.8, 4.3, 4.6], "range_without_RPBE": [0.0, 0.0, 0.0]}}}, "in_rev-vdW-DF2": {"apart": {"Cu(dmap)2*": "Cu to 3 Al; O to 1 Al; O to 2 Al"}, "along_the_path": {"before": {"eV_against_the_top_on_the_structures_mesh": -0.16, "parting_Cu1–O8_Å": 2.13, "bonded": "Cu to 3 Al; O to 1 Al; O to 2 Al"}, "top": {"eV_against_the_top_on_the_structures_mesh": 0.0, "parting_Cu1–O8_Å": 2.86, "bonded": "Cu to 3 Al; O to 1 Al; O to 2 Al"}, "after": {"eV_against_the_top_on_the_structures_mesh": -0.52, "parting_Cu1–O8_Å": 4.29, "bonded": "Cu to 4 Al and 1 Cu; O to 1 Al; O to 2 Al"}}, "at_the_top": {"bonds_to_the_slab_Å": {"Cu1–Al(s)": [2.31, 2.44, 2.88], "O8–Al(s)": [1.77], "O27–Al(s)": [1.89, 1.9]}, "own_bonds_Å": {"C2–C6": 1.53, "C6–O8": 1.43, "C6–C9": 1.55, "C9–N12": 1.46, "N12–C13": 1.46, "N12–C17": 1.46, "C21–C25": 1.51, "C25–O27": 1.46, "C25–C28": 1.52, "Cu1–N31": 2.01, "C28–N31": 1.49, "N31–C32": 1.48, "N31–C36": 1.48}, "bader_charge_e": -2.13, "bader_charges_e": {"Cu1": -0.44, "C2": 0.02, "C6": 0.52, "O8": -1.34, "C9": 0.32, "N12": -0.95, "C13": 0.34, "C17": 0.33, "C21": 0.02, "C25": 0.44, "O27": -1.46, "C28": 0.29, "N31": -0.95, "C32": 0.28, "C36": 0.28}, "work_function_eV": {"the_layer_alone": 4.52, "with_it": 3.68}, "wavenumbers_cm-1": "46i 40 54 67 77 82 102 110 114 127 137 153 159 159 188 193 203 212 214 245 253 271 273 283 285 312 314 335 378 379 423 434 444 471 472 493 525 562 595 824 827 835 861 887 910 914 940 985 1008 1022 1031 1035 1043 1078 1080 1080 1085 1097 1120 1143 1154 1168 1174 1219 1243 1257 1270 1291 1299 1313 1327 1335 1355 1363 1372 1389 1390 1408 1409 1415 1421 1424 1426 1429 1434 1435 1436 1444 1446 1447 1449 1456 1462 2759 2801 2815 2879 2883 2893 2899 2901 2926 2938 2969 2972 2982 2987 3001 3010 3012 3017 3018 3022 3024 3040 3042 3062", "to_the_nearest_spectators_Å": ["H11–H(l) 2.03", "H7–H(l) 2.09", "H26–H(l) 2.12"], "structure_Å": "Cu1 0.00 0.00 1.07; C2 -2.58 -2.68 2.84; H3 -1.68 -2.37 3.39; H4 -3.11 -3.44 3.44; H5 -2.25 -3.17 1.90; C6 -3.47 -1.48 2.53; H7 -4.35 -1.81 1.95; O8 -2.73 -0.54 1.74; C9 -4.01 -0.78 3.80; H10 -3.31 -0.95 4.66; H11 -4.01 0.30 3.60; N12 -5.37 -1.16 4.16; C13 -5.95 -0.18 5.07; H14 -5.42 -0.13 6.05; H15 -7.00 -0.44 5.27; H16 -5.92 0.82 4.61; C17 -5.46 -2.49 4.74; H18 -5.13 -3.26 4.03; H19 -6.51 -2.71 4.99; H20 -4.85 -2.59 5.67; C21 0.56 4.57 2.63; H22 1.15 4.63 3.56; H23 -0.49 4.81 2.86; H24 0.95 5.33 1.94; C25 0.66 3.19 2.01; H26 1.73 2.94 1.84; O27 0.02 3.24 0.70; C28 0.01 2.18 2.95; H29 -1.08 2.17 2.78; H30 0.19 2.52 3.98; N31 0.50 0.78 2.86; C32 1.96 0.71 3.12; H33 2.26 -0.34 3.24; H34 2.21 1.26 4.05; H35 2.53 1.14 2.28; C36 -0.20 -0.01 3.91; H37 0.03 0.41 4.91; H38 -1.28 0.04 3.72; H39 0.14 -1.05 3.86; Al(s) -0.44 1.83 -0.47; Al(s) -2.65 -0.35 -0.01; Al(s) -0.17 -1.37 -0.78; Al(s) 0.51 4.55 -0.58; H(l) -3.48 1.63 2.15; H(l) -5.98 -3.13 1.88; H(l) 3.35 4.30 2.01"}}, "notes": ["On the clean face, the Cu–O distance is already 2.28 Å in the minimum before the saddle, which is past what counts as a bond. "], "doubts": ["Some of these results are doubtful; see the notes after them."], "notes_on_the_results": {"doubts": ["Cu(dmap)2*, with the layer, moves an atom of the slab by about 1.04 Å, so it doesn't simply lie on the face as that was cut.", "Cu(dmap)2* on the clean face is 0.27 eV higher in rev-vdW-DF2 in the lowest pose found with no bond past the usual limit.", "The top, with the layer, moves an atom of the slab by about 1.05 Å, so it doesn't simply lie on the face as that was cut."]}, "run_times": ["a search for a fragment's layers with the learned potential PET-MAD (210 atoms): 7,570 s on 16 vCPUs (AMD EPYC).", "anneals by molecular dynamics, and relaxations with a learned potential, and not DFT (150 atoms): 163 s on one shared H100.", "relaxations with a learned potential, and not DFT (150 atoms): 1 s on one shared H100.", "rev-vdW-DF2 relaxation of a slab in our DFT code, 5 runs (150 atoms): 147 to 419 s each on 16 vCPUs (AMD EPYC, Intel Xeon).", "rev-vdW-DF2 single point on a slab in our DFT code, with a search for lower electronic states, 4 runs (150 to 189 atoms): 48 to 699 s each on 16 vCPUs (AMD EPYC, Intel Xeon).", "a search for a fragment's poses with the learned potential PET-MAD (149 atoms): 1,717 s on 16 vCPUs (AMD EPYC).", "a search for a step's saddles with the learned potential PET-MAD, 3 runs (149 to 189 atoms): 771 to 4,416 s each on 16 vCPUs (AMD EPYC, Intel Xeon).", "a search for a fragment's poses among spectators with the learned potential PET-MAD (189 atoms): 2,027 s on 16 vCPUs (AMD EPYC).", "rev-vdW-DF2 search for a saddle and its ends in our DFT code, with the learned potential PET-MAD choosing the steps, 3 runs (189 atoms): 797 to 2,786 s each on 16 vCPUs (AMD EPYC, Intel Xeon).", "r²SCAN+rVV10 single point on a slab in our DFT code, with a search for lower electronic states, 2 runs (150 to 189 atoms): 453 to 547 s each on 16 vCPUs (Intel Xeon).", "optB88-vdW single point on a slab in our DFT code, with a search for lower electronic states, 2 runs (150 to 189 atoms): 81 to 308 s each on 16 vCPUs (AMD EPYC, Intel Xeon).", "RPBE single point on a slab in our DFT code, with a search for lower electronic states, 2 runs (150 to 189 atoms): 63 to 72 s each on 16 vCPUs (AMD EPYC).", "rev-vdW-DF2 force constants of an adsorbate by finite differences in our DFT code, 7 runs (189 atoms): 910 to 4,276 s each on 16 vCPUs (AMD EPYC, Intel Xeon)."]}